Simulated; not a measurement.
{"material": "amorphous Zn₀.₆Zr₀.₄O₀.₈₅N₀.₃₇ on InGaAs₂", "family": "amorphous insulators on silicon, germanium and other cubic channels", "design": {"channel": "InGaAs2", "host": "Zn", "guest": "Zr", "share": 0.4, "nitrogen": 0.3}, "what": "one cell of amorphous Zn₀.₆Zr₀.₄O₀.₈₅N₀.₃₇", "formula": "Zn33Zr22N20O47", "method": "Quenched from the melt with the learned potential PET-MAD, which also gave the vibrations, and relaxed with its cell in r²SCAN (our DFT code). The gap with vibrations is from one snapshot, so its difference from the gap at rest is noisy. A gap is at Γ. It passes over one filled level for every 20 anions, and up to as many empty ones that are spread over fewer than ten atoms. The optical permittivity is from r²SCAN in VASP.", "check_against_measurements": {"summary": "This method failed its check, against internal photoemission from one group on 12 channels and photoemission from seven groups on silicon. Between channels, a change in the insulator's conduction edge over the channel's valence edge was 0.68 eV off (root mean square), where 0.5 was allowed and predicting no change gives 0.70. A change of insulator was 0.69 eV off for electrons, against 0.64, and 0.87 for holes, against 0.92. Without silica, both were about twice as far off as predicting no change. Against internal photoemission, the conduction edges of insulators other than silica lay 0.5 eV too low on silicon, on average, and 0.5 eV too high on germanium. Barriers for holes were 0.7 eV too high on average, and Al₂O₃'s and HfO₂'s on silicon 0.9 to 2.3 eV too high. Nine of the alloy channels weren't compared, SiGe among them. The channel's gap, which the barrier for electrons subtracts, is unchecked, as are the density, the permittivity and the bonds.", "properties": {}}, "caveats": ["By our own rule, a cell is partly crystallised if its cations' strongest Bragg peak is over half a perfect crystal's. Glassy ones have 0.15 to 0.4 of it, and some lie between.", "The hybrid's gaps of these glasses can miss those of real films by about 2 eV either way. Silica's is 9.9 eV against a measured 8.9 (Afanas'ev and Stesmans, 2000)."], "quench_ps": 15.3, "partly_crystallised": false, "density_g_cm3": 5.345, "optical_permittivity_zz": 4.888, "gap_ev": {"r2scan": 2.296, "hse06": 3.19, "dielectric_dependent_pbe0": 3.558, "dielectric_dependent_pbe0_with_vibrations": 3.47}, "cations": {"Zn": {"anions_around": 3.636, "median_bond_angstrom": 1.988}, "Zr": {"anions_around": 5.864, "median_bond_angstrom": 2.123}}, "largest_force_left_ev_angstrom": 0.049, "structure_from_learned_potential": {"lattice_angstrom": [[11.733, 0.0, 0.0], [0.0, 11.733, 0.0], [0.0, 0.0, 11.733]], "sites_fractional": [["O", 0.7607, 0.393, 0.1857], ["Zr", 0.0195, 0.4681, 0.999], ["O", 0.4555, 0.7622, 0.6968], ["O", 0.8697, 0.334, 0.9729], ["Zn", 0.8923, 0.9907, 0.126], ["O", 0.2385, 0.0787, 0.9991], ["Zn", 0.1073, 0.092, 0.2271], ["O", 0.4781, 0.1302, 0.0106], ["Zn", 0.153, 0.4038, 0.2443], ["N", 0.4181, 0.6079, 0.4568], ["O", 0.9318, 0.2271, 0.7916], ["O", 0.0211, 0.437, 0.1627], ["Zn", 0.8687, 0.8888, 0.3399], ["N", 0.2113, 0.4358, 0.7306], ["Zn", 0.7958, 0.5285, 0.6052], ["O", 0.6503, 0.2152, 0.9091], ["Zn", 0.3171, 0.9909, 0.3984], ["Zn", 0.9251, 0.8227, 0.5962], ["Zn", 0.2122, 0.2653, 0.7782], ["Zn", 0.6876, 0.2626, 0.5613], ["Zr", 0.4451, 0.2444, 0.6321], ["Zr", 0.965, 0.1784, 0.9623], ["Zr", 0.1131, 0.6989, 0.8274], ["Zn", 0.0703, 0.9791, 0.4395], ["O", 0.1643, 0.6659, 0.4457], ["Zn", 0.2024, 0.2456, 0.0427], ["Zr", 0.87, 0.9072, 0.8807], ["O", 0.6823, 0.495, 0.8982], ["Zn", 0.4321, 0.4164, 0.4213], ["O", 0.027, 0.1959, 0.1257], ["O", 0.1001, 0.0154, 0.6098], ["Zn", 0.8023, 0.6657, 0.3951], ["O", 0.5396, 0.3925, 0.0487], ["N", 0.5375, 0.7296, 0.91], ["Zr", 0.6973, 0.7809, 0.1482], ["O", 0.4818, 0.0926, 0.5705], ["Zn", 0.3181, 0.7416, 0.4854], ["Zn", 0.2673, 0.56, 0.3847], ["N", 0.8414, 0.4385, 0.7369], ["N", 0.3157, 0.8928, 0.5337], ["O", 0.0257, 0.4635, 0.5695], ["O", 0.0164, 0.5541, 0.8249], ["Zr", 0.6419, 0.7768, 0.776], ["Zn", 0.5393, 0.1174, 0.365], ["N", 0.5193, 0.4334, 0.2866], ["O", 0.3902, 0.7337, 0.2312], ["O", 0.6147, 0.628, 0.1328], ["N", 0.2741, 0.5145, 0.233], ["O", 0.608, 0.7817, 0.3004], ["O", 0.2066, 0.8652, 0.8152], ["N", 0.0856, 0.252, 0.6324], ["Zn", 0.0666, 0.7506, 0.3338], ["Zr", 0.5272, 0.6221, 0.3044], ["O", 0.2788, 0.8098, 0.0165], ["O", 0.4566, 0.4694, 0.8438], ["O", 0.097, 0.7103, 0.1823], ["N", 0.1781, 0.0856, 0.3765], ["Zr", 0.7652, 0.2948, 0.799], ["N", 0.5927, 0.3213, 0.6956], ["Zr", 0.3767, 0.7889, 0.8627], ["Zr", 0.0223, 0.3909, 0.7394], ["Zn", 0.9532, 0.7159, 0.0918], ["Zr", 0.9654, 0.3192, 0.4749], ["N", 0.9856, 0.8464, 0.4377], ["Zr", 0.2606, 0.6662, 0.1312], ["Zr", 0.6499, 0.0465, 0.9824], ["Zn", 0.205, 0.3896, 0.5723], ["O", 0.9199, 0.1443, 0.5005], ["O", 0.8773, 0.2825, 0.332], ["N", 0.6848, 0.9401, 0.8535], ["O", 0.8358, 0.8356, 0.0553], ["N", 0.8843, 0.9421, 0.7023], ["O", 0.8715, 0.6623, 0.5407], ["O", 0.8369, 0.7407, 0.256], ["Zr", 0.4567, 0.9348, 0.6373], ["O", 0.8033, 0.7387, 0.8216], ["Zn", 0.9122, 0.313, 0.1787], ["Zn", 0.3907, 0.1224, 0.1561], ["Zn", 0.0407, 0.6249, 0.5515], ["Zn", 0.3624, 0.0832, 0.8895], ["O", 0.6066, 0.9218, 0.104], ["N", 0.651, 0.2197, 0.4049], ["O", 0.6423, 0.6155, 0.6676], ["Zn", 0.7562, 0.4492, 0.0392], ["Zr", 0.1461, 0.9336, 0.9801], ["N", 0.3697, 0.2135, 0.7845], ["Zn", 0.7963, 0.1385, 0.3701], ["O", 0.0225, 0.7983, 0.9369], ["O", 0.0246, 0.0272, 0.8844], ["Zn", 0.4835, 0.882, 0.2351], ["O", 0.2815, 0.6509, 0.8207], ["O", 0.7946, 0.3959, 0.4975], ["O", 0.8816, 0.5775, 0.0169], ["Zn", 0.1632, 0.1535, 0.5305], ["Zr", 0.6961, 0.3888, 0.3385], ["O", 0.677, 0.5651, 0.3808], ["Zn", 0.2653, 0.2418, 0.3589], ["O", 0.42, 0.9533, 0.8053], ["N", 0.1059, 0.3271, 0.9151], ["Zr", 0.4939, 0.2943, 0.9099], ["O", 0.8112, 0.0141, 0.2669], ["O", 0.0598, 0.9632, 0.1297], ["Zr", 0.2793, 0.4794, 0.8804], ["O", 0.3356, 0.3419, 0.986], ["Zn", 0.5941, 0.4781, 0.7407], ["Zr", 0.9546, 0.1016, 0.6653], ["Zr", 0.3947, 0.4036, 0.1534], ["O", 0.1609, 0.5745, 0.9922], ["Zn", 0.1866, 0.8823, 0.6486], ["N", 0.8266, 0.0685, 0.9934], ["N", 0.4328, 0.0278, 0.2875], ["Zn", 0.5034, 0.6404, 0.5886], ["Zn", 0.7237, 0.0035, 0.6974], ["O", 0.0747, 0.7442, 0.6664], ["O", 0.6227, 0.8903, 0.6282], ["O", 0.3806, 0.5637, 0.042], ["Zr", 0.5437, 0.5708, 0.9808], ["O", 0.7665, 0.1625, 0.6741], ["N", 0.2929, 0.2585, 0.1951], ["N", 0.3374, 0.3132, 0.5002], ["O", 0.1123, 0.3392, 0.3889], ["Zn", 0.8355, 0.578, 0.8424]]}, "structure_after_r2scan": {"lattice_angstrom": [[11.805, -0.075, -0.148], [-0.075, 11.663, -0.097], [-0.148, -0.097, 11.728]], "sites_fractional": [["O", 0.7655, 0.4037, 0.1971], ["Zr", 0.0249, 0.4688, 0.0023], ["O", 0.4486, 0.7613, 0.703], ["O", 0.8811, 0.3345, 0.9984], ["Zn", 0.8956, 0.9873, 0.13], ["O", 0.2531, 0.0736, 0.0046], ["Zn", 0.106, 0.1022, 0.2335], ["O", 0.4812, 0.1328, 0.0092], ["Zn", 0.1641, 0.356, 0.2278], ["N", 0.4199, 0.6176, 0.4593], ["O", 0.9248, 0.2224, 0.7921], ["O", 0.0393, 0.4382, 0.1672], ["Zn", 0.8715, 0.8984, 0.3501], ["N", 0.2094, 0.4416, 0.7227], ["Zn", 0.8164, 0.5152, 0.5998], ["O", 0.6515, 0.2196, 0.9057], ["Zn", 0.3211, 0.985, 0.3998], ["Zn", 0.9268, 0.8215, 0.6009], ["Zn", 0.2123, 0.2681, 0.7681], ["Zn", 0.688, 0.2543, 0.5443], ["Zr", 0.4471, 0.2425, 0.6306], ["Zr", 0.9619, 0.1773, 0.9635], ["Zr", 0.1152, 0.6983, 0.8315], ["Zn", 0.086, 0.9723, 0.443], ["O", 0.1492, 0.6608, 0.4414], ["Zn", 0.2035, 0.2407, 0.0264], ["Zr", 0.8683, 0.9064, 0.8833], ["O", 0.6805, 0.4986, 0.9064], ["Zn", 0.409, 0.4502, 0.4275], ["O", 0.0578, 0.1991, 0.11], ["O", 0.1025, 0.0194, 0.6149], ["Zn", 0.7964, 0.6722, 0.4007], ["O", 0.5406, 0.3945, 0.0567], ["N", 0.5355, 0.7322, 0.9164], ["Zr", 0.6991, 0.7875, 0.1578], ["O", 0.4797, 0.0885, 0.5714], ["Zn", 0.3024, 0.7284, 0.4791], ["Zn", 0.1807, 0.5291, 0.3598], ["N", 0.8349, 0.433, 0.7416], ["N", 0.3094, 0.8846, 0.532], ["O", 0.0025, 0.4664, 0.5741], ["O", 0.013, 0.5554, 0.8265], ["Zr", 0.6372, 0.7732, 0.7814], ["Zn", 0.5433, 0.1194, 0.3443], ["N", 0.5095, 0.4422, 0.2938], ["O", 0.3914, 0.7392, 0.2301], ["O", 0.6194, 0.6333, 0.1368], ["N", 0.2729, 0.5126, 0.2332], ["O", 0.6073, 0.7909, 0.3056], ["O", 0.2064, 0.8676, 0.8209], ["N", 0.0799, 0.2558, 0.6274], ["Zn", 0.0547, 0.7542, 0.3293], ["Zr", 0.5188, 0.6335, 0.312], ["O", 0.2759, 0.8089, 0.02], ["O", 0.4577, 0.4638, 0.8465], ["O", 0.097, 0.7103, 0.1829], ["N", 0.1835, 0.0892, 0.3813], ["Zr", 0.7546, 0.2839, 0.7831], ["N", 0.5999, 0.3211, 0.679], ["Zr", 0.3759, 0.7929, 0.8664], ["Zr", 0.0196, 0.3918, 0.739], ["Zn", 0.9547, 0.7186, 0.0879], ["Zr", 0.9702, 0.3175, 0.468], ["N", 0.9878, 0.8476, 0.4436], ["Zr", 0.2603, 0.663, 0.1345], ["Zr", 0.6514, 0.0476, 0.983], ["Zn", 0.2135, 0.3904, 0.5666], ["O", 0.9143, 0.146, 0.4989], ["O", 0.9322, 0.2471, 0.3115], ["N", 0.6859, 0.9419, 0.8532], ["O", 0.8362, 0.8347, 0.0587], ["N", 0.8854, 0.9417, 0.7053], ["O", 0.868, 0.6633, 0.5458], ["O", 0.8367, 0.7447, 0.2646], ["Zr", 0.454, 0.9281, 0.6349], ["O", 0.7996, 0.7394, 0.8289], ["Zn", 0.9129, 0.3281, 0.1766], ["Zn", 0.3766, 0.1125, 0.1421], ["Zn", 0.0373, 0.6255, 0.5552], ["Zn", 0.3616, 0.0842, 0.8814], ["O", 0.6072, 0.9268, 0.1043], ["N", 0.6577, 0.2213, 0.3841], ["O", 0.6371, 0.6175, 0.6789], ["Zn", 0.7602, 0.452, 0.0438], ["Zr", 0.1465, 0.9321, 0.9895], ["N", 0.3689, 0.2174, 0.7827], ["Zn", 0.8033, 0.1456, 0.3531], ["O", 0.0238, 0.7973, 0.9404], ["O", 0.0258, 0.0251, 0.8954], ["Zn", 0.4846, 0.8867, 0.2289], ["O", 0.2821, 0.6513, 0.824], ["O", 0.8035, 0.3874, 0.4768], ["O", 0.888, 0.5752, 0.0193], ["Zn", 0.1626, 0.1566, 0.532], ["Zr", 0.6774, 0.4011, 0.3342], ["O", 0.6696, 0.5727, 0.3897], ["Zn", 0.2992, 0.227, 0.3627], ["O", 0.4205, 0.9547, 0.8024], ["N", 0.1086, 0.335, 0.9052], ["Zr", 0.4934, 0.2939, 0.9216], ["O", 0.8033, 0.0061, 0.2631], ["O", 0.0625, 0.9643, 0.1386], ["Zr", 0.2802, 0.4789, 0.8775], ["O", 0.3342, 0.3401, 0.989], ["Zn", 0.5955, 0.4756, 0.743], ["Zr", 0.9517, 0.1009, 0.6595], ["Zr", 0.3921, 0.408, 0.1582], ["O", 0.165, 0.5759, 0.9903], ["Zn", 0.187, 0.8837, 0.6535], ["N", 0.8279, 0.0694, 0.9997], ["N", 0.4253, 0.0301, 0.2822], ["Zn", 0.5046, 0.6447, 0.5924], ["Zn", 0.7237, 0.9932, 0.6916], ["O", 0.0761, 0.7433, 0.6703], ["O", 0.6176, 0.8792, 0.6278], ["O", 0.3816, 0.5632, 0.0445], ["Zr", 0.5439, 0.5741, 0.9866], ["O", 0.761, 0.1536, 0.6607], ["N", 0.297, 0.2561, 0.1999], ["N", 0.3479, 0.315, 0.4991], ["O", 0.1226, 0.3765, 0.4], ["Zn", 0.8327, 0.5767, 0.8448]]}, "run_times": ["r²SCAN and HSE06 on the channel's crystal in our DFT code (8 atoms): 279 s on 16 vCPUs (AMD EPYC).", "melt, quench and vibrations of the glass with PET-MAD, 6 runs (122 atoms): 2,447 to 2,571 s each on 4 vCPUs (AMD EPYC).", "r²SCAN relaxation of the glass in our DFT code, 6 runs (122 atoms): 163 to 595 s each on 16 vCPUs (AMD EPYC, Intel Xeon).", "levels of the glass in our DFT code, once with HSE06 and twice with dielectric-dependent PBE0, 6 runs (122 atoms): 713 to 1,082 s each on 16 vCPUs (Intel Xeon).", "melt and quench of the insulator on the channel with PET-MAD, 10 runs (265 atoms): 601 to 1,542 s each on 16 vCPUs (AMD EPYC, Intel Xeon).", "r²SCAN relaxation of the stack in our DFT code, 10 runs (265 atoms): 238 to 955 s each on 16 vCPUs (AMD EPYC, Intel Xeon)."]}